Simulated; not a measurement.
{"formula": "Sr3YbRhO6", "space_group": "R-3c", "property": "lattice thermal conductivity", "of": {"temperature_K": 600}, "method": {"name": "the phonons' Boltzmann equation with three-phonon, four-phonon and isotope scattering but none by spins, and wave-like tunnelling between branches, on forces from r²SCAN", "program": "The DFT code, phono3py 4.13 and FourPhonon 1.3, with our own scripts for the force constants", "known_error": "In our test of r²SCAN near 300 K on 44 crystals that are bonded in three dimensions, it lay typically 13% above single crystals' measured values and 50% above polycrystals', and one in ten was off by a factor of 2. None of those was a metal or a magnet, or held hydrogen."}, "notes": ["The crystal is taken as perfectly ordered, and any mixing of its elements on one kind of site, as in a solid solution, would usually lower the conductivity, and greatly if their masses differ widely.", "The conductivity is a mean over directions, for the perfect lattice as it is at 0 K, whether or not that survives to this temperature.", "The force constants were fitted to the forces in 64 randomly displaced supercells, with Born charges found by perturbation theory with PBEsol+U, on the crystal as relaxed in that, with a U of 5.4 eV on Yb.", "The forces are those of the antiferromagnetic state that was calculated, at 0 K. Heat that the spins carry is left out, and so is their scattering of phonons. That scattering would lower the lattice's part, above all where the spins are disordered. In our test at 300 K, MnF₂, MnO and MnTe, and NiO and Fe₂O₃ with a U, came out at 0.7 to 1.4 times their measured conductivities, but Cr₂O₃ at 3.4 times.", "The strongest bonds set the cubic forces' share, which says little of a loosely held atom.", "The carriers' medians are weighted by the heat that each mode carries, and that of the free path needn't be the product of the other two. These medians follow whichever modes still carry the heat, so more scattering can raise them.", "Branches are counted from the lowest at each wavevector.", "The phonons' mesh has 375 wavevectors, and a listed mode's share of the heat is that of all its equivalent wavevectors together. The modes nearest Γ also stand for the longer waves that the mesh misses, so their shares, and those of the lowest frequencies, depend on the mesh.", "Tunnelling between branches is in the conductivity, and is left out of the shares of the heat and of the medians.", "The heat capacity and the diffusivity too are the vibrations' alone.", "Wavevectors q are in the reciprocal axes of the conventional cell.", "The values leave out spin–orbit coupling.", "The remaining notes are on the crystal's structure and ground state.", "r²SCAN binds trivalent Yb too weakly, by about 0.6 eV for each Yb atom beyond its usual error, and divalent YbCl₂ by 0.4, in our tests against measurement. It also puts Yb's filled 4f levels too high, which narrows the gap of a compound of divalent Yb or closes it.", "Beside the open 4f shell of trivalent Ce, Eu or Yb, the gap in r²SCAN usually opens at the 4f levels, and was 4 to 8 times too narrow in our tests on five oxides.", "r²SCAN can choose the wrong magnetic order, or give one to a crystal that really has none."], "caution": "Some of these results are doubtful; see the notes after them.", "structure": {"cell": {"a": 9.757, "c": 11.245}, "sites": [["Sr", "18e", 0.3692, 0, 0.25], ["Yb", "6a", 0, 0, 0.25], ["Rh", "6b", 0, 0, 0], ["O", "36f", 0.0228, 0.1781, 0.387]], "relaxed_in": "r²SCAN", "starting_structure": "a calculated one from the Materials Project"}, "values": {"conductivity_W_per_m_K": 2.7, "conductivity_by_axis_W_per_m_K": {"a": 2.2, "b": 2.2, "c": 3.8}, "isotopically_pure_conductivity_W_per_m_K": 2.7, "conductivity_in_100_nm_grains_W_per_m_K": 2.3, "conductivity_by_axis_within_one_100_nm_grain_W_per_m_K": {"a": 1.8, "b": 1.8, "c": 3.1}, "frequency_below_which_heat_is_carried_in_100_nm_grains_cm-1": {"50%": 76, "90%": 196}, "percent_of_heat_by_the_lowest_three_branches_in_100_nm_grains": 65, "lattice_thermal_diffusivity_mm2_per_s": 0.97, "isochoric_heat_capacity_MJ_per_m3_K": 2.81, "heat_carriers": {"median_free_path_nm": 14, "median_speed_km_per_s": 2.9, "median_lifetime_ps": 4.0, "percent_of_heat_capacity_that_carries_half_the_heat": 0.79}, "frequency_below_which_heat_is_carried_cm-1": {"50%": 64, "90%": 168}, "percent_of_heat_by_frequency_cm-1": {"0 to 50": 37, "50 to 100": 40, "100 to 150": 11, "150 to 200": 5, "200 to 250": 2, "250 to 300": 1, "over 300": 4}, "percent_of_heat_by_branch": {"1": 20, "2": 24, "3": 27, "4": 5, "5": 3, "6": 1, "7 to 66": 19}, "modes_that_carry_the_most_heat": [{"branch": 3, "at": "q = (1/5, 0, 0)", "equivalent_wavevectors": 6, "frequency_cm-1": 42, "speed_km_per_s": 5.1, "lifetime_ps": 12, "percent_of_heat": 6.0}, {"branch": 3, "at": "q = (0, 0, 1/5)", "equivalent_wavevectors": 2, "frequency_cm-1": 37, "speed_km_per_s": 6.2, "lifetime_ps": 25, "percent_of_heat": 4.5}, {"branch": 1, "at": "q = (1/5, 0, 0)", "equivalent_wavevectors": 6, "frequency_cm-1": 23, "speed_km_per_s": 2.9, "lifetime_ps": 20, "percent_of_heat": 3.2}, {"branch": 2, "at": "q = (1/5, 0, 0)", "equivalent_wavevectors": 6, "frequency_cm-1": 25, "speed_km_per_s": 3.1, "lifetime_ps": 16, "percent_of_heat": 2.8}, {"branch": 3, "at": "q = (1/5, 0, 1/5)", "equivalent_wavevectors": 6, "frequency_cm-1": 55, "speed_km_per_s": 5.3, "lifetime_ps": 6.4, "percent_of_heat": 2.8}, {"branch": 3, "at": "q = (0, 1/5, 1/5)", "equivalent_wavevectors": 6, "frequency_cm-1": 52, "speed_km_per_s": 5.2, "lifetime_ps": 6.7, "percent_of_heat": 2.8}, {"branch": 2, "at": "q = (0, 1/5, 1/5)", "equivalent_wavevectors": 6, "frequency_cm-1": 33, "speed_km_per_s": 3.3, "lifetime_ps": 16, "percent_of_heat": 2.7}, {"branch": 2, "at": "q = (1/5, 0, 1/5)", "equivalent_wavevectors": 6, "frequency_cm-1": 33, "speed_km_per_s": 3.3, "lifetime_ps": 16, "percent_of_heat": 2.6}], "heat_capacity_weighted_anharmonic_linewidth_percent_of_frequency": 3.8, "cubic_forces_at_classical_thermal_displacements_percent_of_harmonic": 20, "four_phonon_percent_of_heat_carrying_phonons_scattering": 8, "tunnelling_percent_of_conductivity": 18}, "ground_state": {"method": "r²SCAN", "program": "dft", "energy_above_hull_meV_per_atom": 0, "magnetic_order": "antiferromagnetic"}, "notes_on_the_results": {"notes": ["The conductivity would be 8% higher without four-phonon scattering, and unchanged in the relaxation-time approximation.", "Our own correction for the longest sound waves, which phono3py's mesh samples poorly, gives 11% of the conductivity.", "The grains' walls are taken to scatter every phonon. The conductivity in grains includes 0.50 W/(m K) of tunnelling, which was calculated again with the walls' scattering added to the modes' widths. The values by axis within one grain include tunnelling.", "Tunnelling isn't calculated again for the mean values without four-phonon scattering and with one isotope of each element, but is held at 0.50 W/(m K).", "By the fitted force constants, the lowest optical mode at Γ is 95 cm⁻¹, moving the atoms mostly perpendicular to c, with 69% of its kinetic energy on Yb and 23% on Sr; and the lowest mode of the waves that double the cell, at q = (1/2, 0, 1/2), is 66 cm⁻¹, moving the atoms mostly perpendicular to c, with 38% of its kinetic energy on Sr, 38% on Yb, 14% on O and 11% on Rh. A mode can be low because its atoms are heavy, so these shares needn't show which atom is held most loosely.", "The fitted force constants give no imaginary phonon.", "Its harmonic spectrum, by frozen waves, isn't settled, since shifts of the atoms by about 0.003 Å changed the energy or the moments by more than harmonic forces allow. So its stability isn't known, and the same may have spoilt the numbers here."]}, "run_times": {"this_property": ["Drawing of randomly displaced supercells: 3 s on 4 vCPUs (AMD EPYC).", "r²SCAN single point, 68 runs (spin-polarised): from 32 s (88 atoms, 4 k-points) to 5.2 min (110 atoms, 12 k-points) on 16 vCPUs (AMD EPYC), summing to 1.9 h.", "PBEsol+U single point, 5 runs (22 atoms, spin-polarised): from 24 s (3×3×3 k-mesh, light settings) to 1.8 min (128 k-points) on 4 vCPUs (AMD EPYC), summing to 4.1 min.", "PBEsol+U search for the lowest filling of the orbitals, 2 runs (22 atoms, 3×3×3 k-mesh, spin-polarised, light settings): 33 s to 1.7 min each on 4 vCPUs (AMD EPYC).", "PBEsol+U relaxation (22 atoms, 54 k-points, spin-polarised, 6 steps): 99 s on 16 vCPUs (AMD EPYC).", "PBEsol+U single point with band energies, 2 runs (22 atoms, 128 k-points, spin-polarised): 59 s (bands at 40 k-points) and 76 s (bands at 69 k-points) on 16 vCPUs (AMD EPYC).", "PBEsol+U DFPT permittivity and Born charges with their ground state (22 atoms, 128 k-points, 128-point k-mesh for the field's response in a reduced basis, spin-polarised): 5.7 min on 32 vCPUs (AMD EPYC).", "phono3py and FourPhonon, phonon Boltzmann transport with three-phonon scattering and randomly sampled four-phonon processes, after a fit of force constants to given forces (22 atoms, 375 three-phonon q-points): 5.0 min on 16 vCPUs (AMD EPYC).", "Together these used 36 vCPU-hours."]}}